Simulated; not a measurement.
{"formula": "Cs3Rb2AuBi2", "space_group": "R-3m", "property": "effective masses", "method": {"name": "r²SCAN+rVV10 without spin–orbit coupling or phonons, as the bare bands' conductivity masses, averaged over each edge's carriers at 300 K", "program": "The DFT code and BoltzTraP2 26.3.1", "known_error": "Without spin–orbit coupling, masses in compounds of Tl, Pb, Bi, Po or At can be far off, and in our tests on two lead chalcogenides were about four times the measured ones or more."}, "notes": ["A carrier's mass is the harmonic mean over directions.", "The distance to the next band is the least at one k-point, among the states within 0.1 eV of the edge.", "Spin–orbit coupling on its heavy atoms can change the masses markedly.", "Coordinates of k are in the reciprocal axes of the conventional cell.", "The remaining notes are on the crystal's structure and ground state.", "Without spin–orbit coupling, the gap in r²SCAN+rVV10 of a compound of Pb, Bi or Po can be far wider than the real one, as it is in PbTe and Bi₂Te₃.", "With spin–orbit coupling a gap in r²SCAN+rVV10 is usually too narrow, so it needn't be nearer the real one than the gap without."], "structure": {"cell": {"a": 6.353, "c": 29.999}, "sites": [["Cs", "3a", 0, 0, 0], ["Cs", "6c", 0, 0, 0.1396], ["Rb", "6c", 0, 0, 0.2839], ["Au", "3b", 0, 0, 0.5], ["Bi", "6c", 0, 0, 0.4086]], "relaxed_in": "r²SCAN+rVV10", "starting_structure": "a guess, made by putting other elements into another crystal's structure, and relaxing or resizing it with learned potentials"}, "values": {"electron_mass_mₑ": 0.19, "electron_masses_by_direction_mₑ": {"in the ab plane": 0.21, "along c": 0.16}, "electron_density_of_states_mass_mₑ": 0.19, "effective_density_of_conduction_states_at_300_K_per_cm3": 2e+18, "conduction_bottom_at": "Γ", "distance_to_the_next_conduction_band_eV": 0.87, "hole_mass_mₑ": 1.3, "hole_masses_by_direction_mₑ": {"in the ab plane": 1.4, "along c": 1.1}, "hole_density_of_states_mass_mₑ": 4.5, "effective_density_of_valence_states_at_300_K_per_cm3": 2.4e+20, "valence_top_at": "zone-boundary point k = (0.5, 0, 0.5)", "distance_to_the_next_valence_band_eV": 0.0}, "ground_state": {"method": "r²SCAN+rVV10", "program": "dft", "energy_above_hull_meV_per_atom": 0, "magnetic_order": "none"}, "run_times": {"this_property": ["r²SCAN+rVV10 single point with band energies (8 atoms, 36 k-points, bands at 28 k-points): 24 s on 4 vCPUs (Intel Xeon).", "r²SCAN+rVV10 single point with band energies, 5 runs (8 atoms, 36 k-points): from 5 s (bands at 55 k-points) to 30 s (bands at 320 k-points) on 16 vCPUs, summing to 83 s.", "BoltzTraP2, band interpolation and Boltzmann transport (8 atoms, 4 bands, 480 irreducible k-points): 12 s on 4 vCPUs (Intel Xeon).", "Together these used 25 vCPU-minutes."]}}